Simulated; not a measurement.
{"molecule": "CHF2Cl", "what": "The cross section and rate for the ionisation of chlorodifluoromethane by electrons, with its polarisability, in the gas", "formula": "CHClF2", "about": "Each species is calculated as one molecule in vacuum, in its lowest form found. Molecules are chosen to fill series, and some have never been made.", "series": ["The ions of MHF2Cl, in the gas", "The ions of CF2ClX, in the gas", "The ions of CHClX2, in the gas", "The ions of CHF2X, in the gas", "The ions of CHFₙCl, in the gas"], "method": {"structure": "The lowest form found of the neutral, a singlet, from starts that the learned potential OrbMol-v2 proposed. It was relaxed in ωB97X-D3(BJ), in PySCF.", "cross_section": "The binary-encounter-Bethe (BEB) model of Kim and Rudd (Phys. Rev. A 50, 3954), a formula with no fitted constant, on the binding and kinetic energies of Hartree–Fock orbitals from PySCF 2.15.1. Those are in def2-TZVP. The level with the largest share (95%) of the orbital that ωB97X-D3(BJ)'s ion lacks is moved to ωB97M-V's vertical ionisation energy, as is any that lies above that, and the others keep Hartree–Fock's energies, which are often too deep. The rates depend strongly on those levels, so they're rougher than the peak. It's the total over all the ions that a collision gives, but leaves out excitation followed by autoionisation. Orbitals of like energies are listed together. Atoms beyond Ne have that basis uncontracted, and SBKJC core potentials, after Huo and Kim (Chem. Phys. Lett. 319, 576). Ionisation from those cores is left out.", "on_G₀W₀'s_levels": "The same sum, on ωB97X-D3(BJ)'s orbitals in that basis, with their binding energies from PySCF's G₀W₀ (density-fitted, by analytic continuation), and with no level moved. Each estimates a band of the photoelectron spectrum, without spin–orbit coupling, though beyond about 20 eV a real band often breaks up into satellites. Levels that DFT puts deeper than 40 eV only keep DFT's energies, and are marked so. A level's make-up is Löwdin's, in the free atoms' orbitals.", "dipole_and_polarisability": "ωB97M-V without its VV10 term, in PySCF, with all electrons in x2c-TZVPPall and diffuse functions. The polarisability is the electronic part alone, from the dipole in small static fields."}, "checks_against_measurements": ["On 13 measured peak cross sections of main-group molecules (etchants, CO2 and halides of Si, Ga, Ge and Sn), BEB on Hartree–Fock's levels is off by a mean of 1.54 Å² (20.6%), and it misses the limits that were set beforehand (20% in values, 50% in their differences, and 85% of those with the right sign). Its mean signed error is -9.8%, and its largest is 3.71 Å². Its differences between related molecules are 38% off, and 10 of the 11 that are clearly not zero have the right sign. On those 13, BEB on G₀W₀'s levels is off by 22.7%, and misses the limits too. On 7 more (alcohols, oxides of nitrogen and C2H2), which are too few to judge, the two are off by 12.5% and 20.6%, or 16.1% and 19.5% with a rough value for SiMe4.", "The rates, and the cross sections away from the peak, aren't checked.", "On 240 measured photoelectron bands up to 20 eV, of 50 small closed-shell molecules with no metal (matched in order), G₀W₀ is off by a mean of 0.24 eV (1.6%) and at most 1.0 eV, which passes the limit of 3% that was set beforehand. On 58 measured first bands of closed shells, many with heavy atoms, G₀W₀ is off by a mean of 0.15 eV (1.3%) and at most 0.5 eV, which passes the limit of 3% that was set beforehand. Radicals' aren't checked.", "On 16 measured polarisabilities (of hydrides, halides, three metallocenes and OsO4), ωB97M-V is off by a mean of 0.31 Å³ (3.6%), which passes the limit of 6% that was set beforehand, as do its trends. Its mean signed error is -2.2%, and its largest is 0.93 Å³. Its differences between related molecules are 11% off, and 23 of the 23 that are clearly not zero have the right sign."], "vertical_ionisation_energy_eV": {"ωB97M-V": 12.48, "PBE0-D3(BJ)": 12.39, "r²SCAN-D4": 12.28, "B2GP-PLYP-D3(BJ)": 12.5, "CCSD(T)": 12.58}, "Hartree–Fock_orbitals_[binding_eV,kinetic_eV,electrons]": [[13.2, 26.1, 2, "moved to the ionisation energy"], [13.3, 27.8, 2], [15.1, 51.7, 2], [17.7, 68.8, 2], [18.0, 91.9, 2], [19.0, 87.0, 2], [20.9, 64.9, 2], [21.7, 76.9, 2], [22.3, 59.7, 2], [26.0, 60.5, 2], [31.7, 24.1, 2], [44.5, 105.4, 2], [46.3, 94.7, 2], [312.5, 436.4, 2], [716.8, 1013.4, 4]], "BEB_cross_section_Å²": {"15 eV": 0.342, "20 eV": 1.34, "30 eV": 3.36, "50 eV": 5.52, "70 eV": 6.3, "100 eV": 6.52, "200 eV": 5.65, "500 eV": 3.57, "1000 eV": 2.23}, "its_peak": {"eV": 96, "Å²": 6.52}, "BEB_rate_coefficient_for_Maxwellian_electrons_m³_per_s": {"kT = 2 eV": {"value": 4.5e-17, "with_the_methods'_highest_and_lowest_ionisation_energies": [4.4e-17, 4.9e-17]}, "kT = 3 eV": {"value": 5.5e-16, "with_the_methods'_highest_and_lowest_ionisation_energies": [5.4e-16, 5.7e-16]}, "kT = 5 eV": {"value": 4.9e-15, "with_the_methods'_highest_and_lowest_ionisation_energies": [4.8e-15, 5e-15]}, "kT = 10 eV": {"value": 3.3e-14, "with_the_methods'_highest_and_lowest_ionisation_energies": [3.2e-14, 3.3e-14]}}, "on_G₀W₀'s_levels": {"G₀W₀_levels_[binding_eV,kinetic_eV,electrons,make-up]": [[12.6, 26.9, 2, "92% Cl 3p"], [12.7, 31.5, 2, "91% Cl 3p"], [14.1, 62.5, 2, "50% F 2p, 29% Cl 3p"], [15.8, 92.0, 2, "97% F 2p"], [16.1, 74.9, 2, "76% F 2p"], [16.5, 86.1, 2, "96% F 2p"], [18.8, 54.9, 2, "49% F 2p, 20% Cl 3p"], [19.9, 78.9, 2, "75% F 2p"], [20.2, 55.3, 2, "48% F 2p, 33% C 2p"], [23.4, 62.3, 2, "35% F 2p"], [27.0, 24.4, 2, "64% Cl 3s"], [38.5, 105.9, 2, "83% F 2s"], [40.3, 93.2, 2, "71% F 2s"], [285.9, 435.9, 2, "100% C 1s", "DFT's"], [674.9, 1012.8, 4, "100% F 1s", "DFT's"]], "BEB_cross_section_Å²": {"15 eV": 0.407, "20 eV": 1.61, "30 eV": 3.96, "50 eV": 6.34, "70 eV": 7.16, "100 eV": 7.35, "200 eV": 6.32, "500 eV": 3.97, "1000 eV": 2.47}, "its_peak": {"eV": 94, "Å²": 7.36}, "BEB_rate_coefficient_for_Maxwellian_electrons_m³_per_s": {"kT = 2 eV": 5.4e-17, "kT = 3 eV": 6.5e-16, "kT = 5 eV": 5.8e-15, "kT = 10 eV": 3.8e-14}, "agreement": "Its first level, at 12.64 eV, is 1% above ωB97M-V's vertical ionisation energy without its spin–orbit shift. Its peak is 13% above that on Hartree–Fock's levels, and its rate at kT = 3 eV is 19% above theirs."}, "in_ωB97M-V": {"dipole_moment_D": 1.44, "mean_polarisability_Å³": 4.68}, "atoms_in_ωB97X-D3(BJ)_Å": "C 0.000 0.000 0.000; H 0.908 -0.490 -0.350; F 0.209 1.321 0.114; F -0.339 -0.475 1.209; Cl -1.307 -0.297 -1.142", "run_times": ["ωB97X-D3(BJ) relaxations of a neutral species, with its vibrations, and its single points in four functionals and with spin–orbit coupling, and its ions at that structure, its Hartree–Fock orbitals and its dipole in small fields, in PySCF (5 atoms): 138 s on 4 vCPUs (AMD EPYC).", "ωB97X-D3(BJ) single points of a neutral and its cation, with the neutral's Hartree–Fock orbitals and G0W0 levels, in PySCF (5 atoms): 23 s on 4 vCPUs (AMD EPYC)."]}